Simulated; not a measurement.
{"film": "amorphous ZrSiO₄", "guest": "Mo", "charge": "+2", "method": "Plane-wave PAW DFT in our DFT code, at Γ, in fixed periodic cells with one added atom of the guest. Many starts were proposed by a learned potential, and r²SCAN found every structure here, with a cutoff of 330 eV, coarse grids and a held total spin. Energies are single points at those structures, with a free spin and the program's search for lower electronic states, in r²SCAN, r²SCAN+rVV10 and PBEsol at 570 eV, and in HSE06 and DD-PBE0 at 510 eV. (The cutoffs are smooth, and the program's warnings quote their upper ends, 10% higher.) Another method may prefer another site, spin or path than r²SCAN's. DD-PBE0 is PBE0 with 1/ε∞ of exact exchange, here 0.3. A full shell with a wide gap was tested for a magnetic state only in r²SCAN. There is no spin–orbit coupling, and no thermal or zero-point term. A cell's highest filled and lowest empty Kohn–Sham levels are given where they lie at the guest, shifted for its images, which can put them outside the gap.", "cells": "The film is modelled by 6 periodic cells, with no surface, which were chosen from 8 for a low energy, a wide gap and few dangling bonds. First the learned potential PET-MAD-S 1.6 quenched them from the melt at a median rate of about 70 K/ps, with springs to keep hot anions from pairing. r²SCAN, in an earlier build of our DFT code, then aged each by keeping whichever of over 100 local disturbances lowered it, and r²SCAN+rVV10 relaxed it to zero stress. This record uses 2 of them.", "check_against_measurements": "This film and charge haven't been checked. In the method's main check, which it missed, singly charged ions' barriers in SiO₂ and As₂Se₃ were about a quarter too low. Six looser comparisons were from 56% too low to 31% too high, and four disputed or doubtful measurements were missed by factors of 2 to 9.", "known_errors": "Cells' barriers scatter by a median 21% of their mean. A missed chain leaves a barrier too high, and a missed site too low. Searched twice as hard from another seed, 11 barriers under 2.8 eV moved by a mean of 7% (37% at worst). Higher ones are usually too high: 11 moved by a mean of 12% (39% at worst), mostly downwards. The RPA, at r²SCAN's structures, differed from 113 full shells' barriers by a mean of 4%, and VASP's r²SCAN from 14 barriers by 1%. In cells four times as large, 9 barriers at charge +1 moved by a mean of 1.4%, and 3 other saddles weren't found again. Real films have rarer and deeper traps, and other defects, than a few small cells do.", "film_alone": {"atoms_in_a_cell": {"O": 72, "Si": 18, "Zr": 18}, "density_g_per_cm3": 3.84, "r²SCAN_permittivity_at_Γ_as_a_median_of_three_cells": {"static": 10.43, "optical": 3.29}, "gap_at_Γ_eV": {"r²SCAN": 4.34, "r²SCAN+rVV10": 4.32, "PBEsol": 3.81, "HSE06": 5.51, "DD-PBE0": 6.78}}, "definitions": "A cell's barrier is the highest top on the lowest chain of hops found that takes the guest from its lowest site to a site at least 10 Å away, and counts from the lowest site. The search, in r²SCAN, pulled the guest from the low sites in many directions, ran elastic bands between some of them, converged the saddles that mattered, and relaxed to both sides of each. The other methods were run only at the first site and r²SCAN's one or two highest tops, so they can miss their own highest. It's that atom's own barrier, with no field and no other defect. The charge is the whole cell's, and the barrier has no correction for its images. The film's strain energy is that of its atoms as they stand, with the guest taken away, over the untouched film. Its lasting change compares the last site with the first, each emptied and relaxed. Two of the film's atoms count as bonded up to 0.33 Å over their covalent radii's sum, unless both are Si, Ge, B or P and they share two or more N, O or C neighbours. A bond is listed as broken or made only if their distance also changes by over 0.5 Å, and a metal's contacts with metals, Si or Ge aren't listed.", "this_charge's_mean_energy_over_the_stablest_at_mid-gap_eV": {"r²SCAN": 0.48, "HSE06": 0.73}, "mean_barrier_eV": {"r²SCAN": 2.5, "r²SCAN+rVV10": 2.49, "PBEsol": 2.14, "HSE06": 2.48, "DD-PBE0": 2.53}, "methods_spread_percent_of_r²SCAN's": 16, "methods_agree_on_the_cells'_order": true, "rates": {"about": "log₁₀ of the rate a second of such a move, from each method's mean barrier, with an assumed prefactor of 10¹³ a second, no field, and the film and the charge unchanged. An error of 0.2 eV is 1.5 powers of ten at 400 °C.", "100 °C": {"r²SCAN": -20.8, "r²SCAN+rVV10": -20.6, "PBEsol": -15.9, "HSE06": -20.5, "DD-PBE0": -21.2, "r²SCAN's_slowest_and_fastest_cells": [-22.0, -19.7]}, "400 °C": {"r²SCAN": -5.7, "r²SCAN+rVV10": -5.6, "PBEsol": -3.0, "HSE06": -5.6, "DD-PBE0": -5.9, "r²SCAN's_slowest_and_fastest_cells": [-6.4, -5.1]}}, "by_cell": {"cell 1": {"search": "7 paths that a learned potential proposed, 176 pulls and 15 bands met 131 sites and 24 converged saddles, in 9,514 force calls, of which the last 4,075 gained little or nothing.", "barrier_eV": {"r²SCAN": 2.42, "r²SCAN+rVV10": 2.42, "PBEsol": 2.16, "HSE06": 2.35, "DD-PBE0": 2.39}, "r²SCAN": {"lowest_site": {"film's_bonds_changed": {"broken": {"Zr–O": 2}, "made": {"Zr–O": 3}}, "neighbours_Å": "O 2.13, O 2.15, O 2.24, O 2.25, O 2.26, O 2.27, Zr 2.63", "guest's_Bader_charge_e": 1.64, "cell's_moment_μB": 2.0, "guest's_Hirshfeld_moment_μB": 1.75, "highest_filled_level": {"over_the_film's_valence_edge_eV": 2.18, "share_on_the_guest": 0.51}, "film's_strain_energy_eV": 2.94, "atoms_within_3.6_Å_of_the_guest_xyz": "O -1.09 1.77 0.50; O -0.02 1.08 -1.86; O -1.83 -1.26 -0.24; O 2.09 0.81 0.23; O 0.55 -0.41 2.15; O 0.29 -1.75 -1.42; Zr 0.72 2.52 -0.21; Si -1.15 -2.47 -1.10; Si 3.26 -0.27 -0.17; O -1.67 -1.90 2.20; Si -0.46 -1.21 3.09; O 1.16 2.60 1.83; Si -0.67 0.76 -3.31; O 3.07 -1.46 0.95; O 3.05 -0.73 -1.70"}, "highest_top": {"distance_from_the_lowest_site_Å": 1.6, "film's_bonds_changed_since_then": "none", "neighbours_Å": "O 2.00, O 2.03, O 2.12, O 2.21", "guest's_Bader_charge_e": 1.45, "cell's_moment_μB": 2.0, "guest's_Hirshfeld_moment_μB": 1.68, "highest_filled_level": {"over_the_film's_valence_edge_eV": 1.76, "share_on_the_guest": 0.59}, "lowest_empty_level": {"over_the_film's_valence_edge_eV": 3.03, "share_on_the_guest": 0.58}, "film's_strain_energy_eV": 2.58, "atoms_within_3.6_Å_of_the_guest_xyz": "O -0.63 -1.87 -0.31; O -1.03 1.58 -0.74; O 2.03 -0.55 -0.23; O 1.28 1.15 1.39; Si 2.43 -0.01 1.26; Zr 1.40 -2.34 -1.01; O -0.79 -0.16 -2.82; Zr -0.27 2.69 1.20; Si -1.69 1.07 -2.19; O -2.75 -1.19 1.05; Si -2.11 -2.38 0.22; O 2.20 -1.20 2.34; O 1.18 -3.14 0.97"}, "hops": [{"top_eV": 2.42, "neighbours_at_the_top_Å": "O 2.00, O 2.03, O 2.12, O 2.21", "next_site_eV": 1.13, "neighbours_there_Å": "O 2.17, O 2.18, O 2.19, O 2.20, O 2.21, O 2.28", "guest_moves_Å": 2.5, "film's_largest_move_Å": 0.9, "lesser_sites_passed": 1}, {"top_eV": 2.16, "neighbours_at_the_top_Å": "O 1.99, O 2.08, O 2.09, O 2.15, Zr 2.76", "next_site_eV": 0.87, "neighbours_there_Å": "O 2.09, O 2.14, O 2.21, O 2.24, O 2.24, O 2.30, Zr 2.71", "guest_moves_Å": 1.7, "film's_largest_move_Å": 1.0}, {"top_eV": 1.98, "neighbours_at_the_top_Å": "O 2.02, O 2.08, O 2.14, O 2.17, O 2.78", "next_site_eV": 0.85, "neighbours_there_Å": "O 2.06, O 2.07, O 2.14, O 2.16, O 2.25, Zr 2.61", "guest_moves_Å": 1.4, "film's_largest_move_Å": 0.7, "lesser_sites_passed": 1}, {"top_eV": 0.98, "top_is": "the highest point of a pull or a band, as no saddle converged", "neighbours_at_the_top_Å": "O 2.05, O 2.12, O 2.21, O 2.35, O 2.75", "next_site_eV": 0.74, "neighbours_there_Å": "O 2.06, O 2.23, O 2.25, O 2.27, O 2.53", "guest_moves_Å": 1.3, "film's_largest_move_Å": 0.7, "lesser_sites_passed": 1}, {"top_eV": 2.08, "neighbours_at_the_top_Å": "O 2.14, O 2.20, O 2.27, O 2.31, O 2.64", "next_site_eV": 0.56, "neighbours_there_Å": "O 2.12, O 2.21, O 2.33, O 2.33", "guest_moves_Å": 5.4, "film's_largest_move_Å": 0.8, "lesser_sites_passed": 6}, {"top_eV": 1.56, "neighbours_at_the_top_Å": "O 2.03, O 2.17, O 2.21, O 2.50, O 2.58", "next_site_eV": 1.42, "neighbours_there_Å": "O 2.02, O 2.12, O 2.19, O 2.29, O 2.76", "guest_moves_Å": 0.8, "film's_largest_move_Å": 0.6}], "film's_bonds_changed_at_the_end": {"made": {"Zr–O": 1}}, "lasting_change_in_the_film_eV": 0.0}}, "cell 2": {"search": "3 paths that a learned potential proposed, 300 pulls and 5 bands met 105 sites and 25 converged saddles, in 8,611 force calls, of which the last 3,987 gained little or nothing.", "barrier_eV": {"r²SCAN": 2.59, "r²SCAN+rVV10": 2.56, "PBEsol": 2.12, "HSE06": 2.6, "DD-PBE0": 2.66}, "r²SCAN": {"lowest_site": {"film's_bonds_changed": "none", "neighbours_Å": "O 2.18, O 2.20, O 2.23, O 2.26", "guest's_Bader_charge_e": 1.49, "cell's_moment_μB": 4.0, "guest's_Hirshfeld_moment_μB": 3.41, "highest_filled_level": {"over_the_film's_valence_edge_eV": 1.34, "share_on_the_guest": 0.72}, "film's_strain_energy_eV": 2.27, "atoms_within_3.6_Å_of_the_guest_xyz": "O -0.77 1.37 1.51; O 1.41 -0.07 1.69; O -1.58 0.75 -1.39; O 0.73 -1.52 -1.52; Si -0.16 2.84 1.08; O -0.27 3.01 -0.50; Si 1.93 -0.73 -2.32; O -0.45 -2.05 2.38; Zr -0.04 -0.28 3.20; O 2.82 1.66 -0.16; O 1.28 0.58 -2.96; Zr -2.73 -0.66 -2.18"}, "highest_top": {"distance_from_the_lowest_site_Å": 7.4, "film's_bonds_changed_since_then": {"broken": {"Zr–O": 3}, "made": {"Zr–O": 3}}, "neighbours_Å": "O 2.02, O 2.13, O 2.22, O 2.25, O 2.69, O 2.77, O 2.79", "guest's_Bader_charge_e": 1.53, "cell's_moment_μB": 4.0, "guest's_Hirshfeld_moment_μB": 2.96, "highest_filled_level": {"over_the_film's_valence_edge_eV": 2.27, "share_on_the_guest": 0.52}, "lowest_empty_level": {"over_the_film's_valence_edge_eV": 3.22, "share_on_the_guest": 0.32}, "film's_strain_energy_eV": 3.66, "atoms_within_3.6_Å_of_the_guest_xyz": "O -1.54 1.30 -0.10; O -1.71 -1.21 -0.37; O -0.50 0.41 -2.13; O 1.45 0.09 1.72; O 2.38 -0.05 -1.24; O 0.76 -2.33 1.30; O 1.38 2.42 -0.22; Zr 1.13 1.45 -2.30; Si 1.11 -1.31 2.53; Zr 2.83 1.04 0.52; Zr -2.61 0.10 -1.72; Zr -1.27 -2.91 0.42; Si -1.69 2.71 0.67; O 0.47 -3.08 -1.10; O -0.81 2.67 2.04; O -0.34 -1.14 3.26"}, "hops": [{"top_eV": 1.58, "neighbours_at_the_top_Å": "O 2.05, O 2.21, O 2.43, O 2.79", "next_site_eV": 1.04, "neighbours_there_Å": "O 2.05, O 2.11, O 2.34, O 2.73", "guest_moves_Å": 4.4, "film's_largest_move_Å": 0.5, "lesser_sites_passed": 3}, {"top_eV": 1.63, "top_is": "the highest point of a pull or a band, as no saddle converged", "neighbours_at_the_top_Å": "O 2.07, O 2.11, O 2.14, O 2.73", "next_site_eV": 1.22, "neighbours_there_Å": "O 2.06, O 2.07, O 2.17, O 2.20", "guest_moves_Å": 1.1, "film's_largest_move_Å": 0.5}, {"top_eV": 2.23, "top_is": "the highest point of a pull or a band, as no saddle converged", "neighbours_at_the_top_Å": "O 2.06, O 2.07, O 2.11, O 2.13", "next_site_eV": 0.98, "neighbours_there_Å": "O 2.05, O 2.12, O 2.16, O 2.26, O 2.50", "guest_moves_Å": 3.7, "film's_largest_move_Å": 0.7, "lesser_sites_passed": 1}, {"top_eV": 2.36, "neighbours_at_the_top_Å": "O 2.09, O 2.13, O 2.17, O 2.20, O 2.39, O 2.68, Zr 2.76", "next_site_eV": 1.6, "neighbours_there_Å": "O 2.10, O 2.13, O 2.17, O 2.18, O 2.33", "guest_moves_Å": 3.9, "film's_largest_move_Å": 0.6, "lesser_sites_passed": 2}, {"top_eV": 2.47, "neighbours_at_the_top_Å": "O 2.10, O 2.23, O 2.38, O 2.39, O 2.50, O 2.57, O 2.78", "next_site_eV": 1.23, "neighbours_there_Å": "O 2.06, O 2.10, O 2.12, O 2.15, O 2.56, Zr 3.14", "guest_moves_Å": 2.7, "film's_largest_move_Å": 0.9, "lesser_sites_passed": 5}, {"top_eV": 2.59, "neighbours_at_the_top_Å": "O 2.02, O 2.13, O 2.22, O 2.25, O 2.69, O 2.77, O 2.79", "next_site_eV": 0.19, "neighbours_there_Å": "O 2.01, O 2.18, O 2.23, O 2.32", "guest_moves_Å": 5.3, "film's_largest_move_Å": 0.7, "lesser_sites_passed": 5}], "film's_bonds_changed_at_the_end": {"broken": {"Zr–O": 1}, "made": {"Zr–O": 1}}, "lasting_change_in_the_film_eV": 0.22}}}, "run_times": ["further relaxations at one charge, in r²SCAN at the searches' cutoff, in our DFT code, 2 runs (109 atoms): 150 to 186 s each on one H100.", "a stretch of the search for hops, in r²SCAN at the searches' cutoff, in our DFT code, 4 runs (109 atoms): 663 to 1,246 s each on one H100.", "searches for saddles and their ends with a learned potential, and not DFT, 4 runs (109 atoms): 521 to 774 s each on one shared H100.", "saddles from proposed paths, in r²SCAN at the searches' cutoff, in our DFT code, 2 runs (109 atoms): 157 to 685 s each on one H100.", "bands that could complete a lower chain, in r²SCAN at the searches' cutoff, in our DFT code (109 atoms): 308 s on one H100.", "single points in r²SCAN, with the search for lower states, in our DFT code, 7 runs (108 to 109 atoms): 121 to 841 s each on 8 vCPUs (AMD EPYC 9755).", "single points in r²SCAN, then r²SCAN+rVV10, then PBEsol, with the search for lower states, in our DFT code, 5 runs (109 atoms): 206 to 487 s each on 8 vCPUs (AMD EPYC 9755).", "single points in HSE06, then DD-PBE0, with the search for lower states, in our DFT code, 5 runs (109 atoms): 31 to 62 s each on one H100.", "relaxations of the film with the guest taken out, in r²SCAN at the searches' cutoff, in our DFT code, 2 runs (108 atoms): 157 to 171 s each on 4 vCPUs (AMD EPYC 9755)."]}